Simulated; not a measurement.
{"material": "Mg on Cd₂SeTe(110)", "family": "semiconductors under one contact", "design": {"semiconductor": "Cd2SeTe", "face": "(110)", "contact": "Mg"}, "name": "Mg on Cd₂SeTe(110)", "semiconductor": "Cd2SeTe", "semiconductor_face": "(110)", "contact": "Mg", "contact_structure": "hcp", "contact_space_group": "P6_3/mmc", "spin": "none, so any magnetic order is left out", "terminating_element": null, "segregated_element": null, "method": "Periodic cells of alternating semiconductor and contact, each with two interfaces and its own orientation of the contact, which takes the strain. The learned potential PET-MAD chose each cell's endings and arrangement. Our DFT code then relaxed all but the semiconductor's middle in r²SCAN (PAW, 480 eV). A barrier joins r²SCAN's Fermi level to the bulk's HSE06 band edges through the electrostatic potential in that middle, with spin–orbit coupling in the valence edge. It and the interface energy are means of the cell's two interfaces. The interface energy is against the bulk semiconductor and the strained contact, whose strain energy is the learned potential's, at the chemical potentials given, which are in the middle of any range that is left free, and against the pure element for any added atoms. That with no reservoir has each cell at the potentials that favour it least, of those that the two crystals allow with the difference between the two mixed elements held as given. A relaxation has settled once its forces are under 0.12 eV/Å and the next step promises under 0.03 eV, or once they are under 0.35 eV/Å and two steps have gained under 0.03 eV.", "check_against_measurements": {"summary": "The calculated electron barriers were compared with 84 published values, for cleanly laid metals and a few silicides on 16 semiconductors, and their difference between two semiconductors under one contact was 0.42 eV off (root mean square), or 0.38 eV without two partly finished cases. Diamond, SiC, GaN and ZnO were then set aside, as their barriers had been 0.6 to 1.2 eV off in separate checks of changing the contact, and on the other eleven it was 0.30 eV off, against 0.58 eV for predicting none, with barriers that were 0.16 eV too low on average, and nearly 0.4 eV on ZnS, ZnTe and CdTe. The difference between two contacts on one III–V crystal was worse than predicting none, and so was that between two nitrides or other such compounds on Si or Ge. On Ge, counting a later comparison, six of the seven contacts that were calculated under 0.35 eV measure 0.49 to 0.60. The ordered alloys, InAs, GaSb, AlSb, AlP, BP, BAs, BeTe, CdSe, the polar faces of CdS, compound contacts on any of these but Si and Ge, hole barriers, interface energies and the effect of changing the face are unchecked.", "properties": {"electron barrier": {"bar": "missed, with an error in a change of 0.42 eV, against a bar of 0.40 and 1.50 for predicting no change, once two partly finished cases are counted", "least_change_taken_as_resolved": "0.45 eV"}}, "failed": {"a barrier's change between two contacts on one III–V crystal": "an error in a change of 0.22 eV, against a bar of 0.40 and 0.17 for predicting no change", "a barrier's change between two nitrides or other such compounds on Si or Ge": "an error in a change of 0.36 eV, against a bar of 0.40 and 0.26 for predicting no change"}}, "notes": ["every interface is clean and at 0 K; the search lets the outer 3 to 4 Å of each crystal mix, which for a reactive metal can take up most or all of the contact, as that may be only 11 Å thick", "the search is short and can miss the lowest arrangement, and the barriers have no image lowering or band bending", "the k-mesh is shifted to leave out the zone's centre, so states at a band's very edge aren't sampled; a negative barrier means that the Fermi level lies in the band, and its size is rough", "VASP supplied the band edges' small steps from the k-mesh to the true extrema, and the spin–orbit shift", "the two mixed elements' chemical potentials differ as the energies of formation of CdSe and CdTe do, or as nearly as the contact allows", "Cd₂SeTe is an ordered crystal, which stands for the alloy with equal parts", "a parent compound's calculated gap is 0.2 to 0.4 eV too narrow, so this crystal's is probably narrower than the real alloy's"], "caution": "Some of these results are doubtful; see the notes after them.", "electron_barrier_eV": -0.37, "hole_barrier_eV": 1.47, "hse06_band_gap_eV": 1.1, "interface_energy_J_per_m2": -0.73, "interface_energy_with_no_reservoir_J_per_m2": -0.37, "values_are": "means over the cells", "cells_without_a_result": 0, "barrier_standard_error_eV": 0.1, "barrier_standard_error_is": "from the 0.14 eV by which such a contact's cells usually scatter", "chemical_potentials_against_the_elements_eV": {"Cd": -0.55, "Se": -0.95, "Te": -0.55, "Mg": 0.0}, "cells": [{"contact_face": "(0001)", "contact_strains_percent": [4.7, -6.9], "area_angstrom2": 85.4, "formula": "Cd30Mg57Se21Te16", "electron_barrier_eV": -0.4, "hole_barrier_eV": 1.5, "interface_energy_J_per_m2": -0.89, "rough_electron_barriers_at_the_semiconductors_upper_and_lower_faces_from_the_field_in_its_middle_eV": [-0.48, -0.32], "k_mesh": [4, 2, 1], "largest_force_eV_per_angstrom": 0.052, "relaxation_settled": true, "thickest_mixed_layer_angstrom": 4.7, "contact_atoms": 57, "contact_atoms_over_3.6_angstrom_from_the_semiconductors": 26, "structure_from_the_learned_potential": {"lattice_angstrom": [[0.0, 6.324, 0.0], [-13.502, 0.0, 0.0], [-1.19, 1.917, 41.024]], "species": ["Mg", "Mg", "Mg", "Mg", "Mg", "Mg", "Mg", "Mg", "Mg", "Mg", "Cd", "Cd", "Mg", "Mg", "Te", "Se", "Mg", "Mg", "Mg", "Se", "Mg", "Se", "Mg", "Se", "Te", "Te", "Te", "Cd", "Cd", "Cd", "Se", "Cd", "Se", "Cd", "Se", "Cd", "Cd", "Te", "Cd", "Te", "Cd", "Te", "Se", "Cd", "Se", "Cd", "Se", "Cd", "Cd", "Te", "Cd", "Te", "Cd", "Te", "Se", "Cd", "Se", "Cd", "Se", "Cd", "Cd", "Te", "Cd", "Te", "Cd", "Te", "Se", "Cd", "Se", "Cd", "Se", "Cd", "Cd", "Cd", "Cd", "Te", "Te", "Te", "Mg", "Se", "Mg", "Se", "Mg", "Se", "Se", "Mg", "Se", "Mg", "Mg", "Mg", "Mg", "Mg", "Mg", "Cd", "Mg", "Mg", "Mg", "Mg", "Mg", "Mg", "Mg", "Mg", "Mg", "Mg", "Mg", "Mg", "Mg", "Mg", "Mg", "Mg", "Mg", "Mg", "Mg", "Mg", "Mg", "Mg", "Mg", "Mg", "Mg", "Mg", "Mg", "Mg", "Mg", "Mg"], "cartesian_positions_angstrom": [[-0.956, 2.983, -16.854], [-11.734, 4.704, -17.474], [-9.011, 3.583, -15.973], [-3.649, 0.728, -16.592], [-9.139, 0.234, -16.992], [-6.345, 5.314, -16.066], [-11.645, 1.816, -16.189], [-2.651, 4.708, -14.648], [-0.572, 6.216, -16.127], [-5.117, 2.878, -14.532], [-11.243, 5.229, -14.842], [-2.31, 1.662, -14.162], [0.064, 3.45, -13.909], [-4.677, 0.038, -13.108], [-11.102, 1.711, -13.278], [-6.783, 1.56, -13.042], [-8.732, -0.171, -13.452], [-0.026, 0.159, -13.067], [-2.335, 3.233, -11.558], [-4.543, 4.657, -11.153], [-6.792, 3.278, -11.098], [-0.028, 4.657, -11.202], [-11.15, 3.499, -11.103], [-8.912, 4.803, -11.192], [-2.263, 1.633, -9.224], [-11.244, 1.625, -9.06], [-6.703, 1.607, -8.934], [-4.466, 6.216, -8.907], [-0.022, -0.043, -8.915], [-8.963, -0.033, -8.907], [-9.019, 4.742, -6.751], [-11.262, 3.253, -6.736], [-4.461, 4.716, -6.735], [-6.749, 3.308, -6.691], [-0.017, 4.731, -6.772], [-2.238, 3.188, -6.809], [-9.002, 6.213, -4.5], [-11.252, 1.58, -4.5], [-4.501, 6.213, -4.5], [-6.751, 1.58, -4.5], [0.0, 6.213, -4.5], [-2.25, 1.58, -4.5], [-9.002, 4.744, -2.25], [-11.252, 3.273, -2.25], [-4.501, 4.744, -2.25], [-6.751, 3.273, -2.25], [0.0, 4.744, -2.25], [-2.25, 3.273, -2.25], [-9.002, 6.213, 0.0], [-11.252, 1.58, 0.0], [-4.501, 6.213, 0.0], [-6.751, 1.58, 0.0], [0.0, 6.213, 0.0], [-2.25, 1.58, 0.0], [-9.002, 4.744, 2.25], [-11.252, 3.273, 2.25], [-4.501, 4.744, 2.25], [-6.751, 3.273, 2.25], [0.0, 4.744, 2.25], [-2.25, 3.273, 2.25], [-9.002, 6.213, 4.5], [-11.252, 1.58, 4.5], [-4.501, 6.213, 4.5], [-6.751, 1.58, 4.5], [0.0, 6.213, 4.5], [-2.25, 1.58, 4.5], [-8.959, 4.74, 6.748], [-11.224, 3.32, 6.671], [-4.508, 4.763, 6.809], [-6.707, 3.22, 6.766], [-0.033, 4.683, 6.71], [-2.318, 3.218, 6.774], [-8.969, 0.011, 8.86], [-13.488, 6.27, 8.789], [-4.529, 6.16, 9.101], [-6.715, 1.653, 9.13], [-2.271, 1.536, 9.1], [-11.256, 1.632, 8.928], [-6.934, 3.465, 11.247], [-4.517, 4.574, 11.329], [-11.189, 3.372, 11.044], [-0.021, 4.635, 11.121], [-2.28, 3.163, 11.336], [-9.124, 4.911, 11.176], [-7.692, 2.075, 13.27], [-0.378, 0.317, 12.732], [-11.604, 1.596, 12.93], [-9.373, 0.087, 13.28], [-3.732, 5.228, 13.776], [0.018, 3.45, 13.658], [-8.678, 3.243, 15.437], [-2.471, 1.87, 14.126], [-5.408, 1.669, 14.295], [-6.22, 5.206, 15.767], [-0.989, 5.639, 15.618], [-11.635, 1.269, 15.573], [-8.992, 6.187, 16.466], [-11.617, 4.446, 16.278], [-3.606, 0.487, 16.584], [-3.874, 3.569, 16.393], [-0.836, 2.558, 16.587], [-10.191, 2.233, 18.146], [-7.523, 4.127, 18.347], [-6.449, 1.575, 17.076], [0.622, 3.47, 19.204], [0.562, 0.293, 18.251], [-2.112, 4.769, 18.573], [-2.08, 1.657, 19.302], [-4.833, 6.022, 19.208], [-6.469, 4.736, 21.252], [-4.918, 2.802, 19.29], [-7.82, 0.713, 19.49], [-10.322, 5.268, 19.203], [-8.965, 3.057, 21.082], [-11.492, 4.395, 22.066], [-11.519, 1.264, 20.987], [-0.69, 5.742, 21.054], [-0.662, 2.728, 22.05], [-3.221, 0.899, 22.102], [-5.167, 5.685, 23.797], [-3.452, 4.036, 21.55], [-6.279, 1.64, 21.945], [-8.976, 6.259, 22.225], [-7.757, 3.875, 23.87]]}, "structure_relaxed_in_r2scan": {"lattice_angstrom": [[0.0, 6.324, 0.0], [-13.502, 0.0, 0.0], [-1.135, 1.867, 40.9]], "species": ["Mg", "Mg", "Mg", "Mg", "Mg", "Mg", "Mg", "Mg", "Mg", "Mg", "Cd", "Cd", "Mg", "Mg", "Te", "Se", "Mg", "Mg", "Mg", "Se", "Mg", "Se", "Mg", "Se", "Te", "Te", "Te", "Cd", "Cd", "Cd", "Se", "Cd", "Se", "Cd", "Se", "Cd", "Cd", "Te", "Cd", "Te", "Cd", "Te", "Se", "Cd", "Se", "Cd", "Se", "Cd", "Cd", "Te", "Cd", "Te", "Cd", "Te", "Se", "Cd", "Se", "Cd", "Se", "Cd", "Cd", "Te", "Cd", "Te", "Cd", "Te", "Se", "Cd", "Se", "Cd", "Se", "Cd", "Cd", "Cd", "Cd", "Te", "Te", "Te", "Mg", "Se", "Mg", "Se", "Mg", "Se", "Se", "Mg", "Se", "Mg", "Mg", "Mg", "Mg", "Mg", "Mg", "Cd", "Mg", "Mg", "Mg", "Mg", "Mg", "Mg", "Mg", "Mg", "Mg", "Mg", "Mg", "Mg", "Mg", "Mg", "Mg", "Mg", "Mg", "Mg", "Mg", "Mg", "Mg", "Mg", "Mg", "Mg", "Mg", "Mg", "Mg", "Mg", "Mg", "Mg"], "cartesian_positions_angstrom": [[-0.977, 3.029, -16.898], [-11.702, 4.793, -17.33], [-9.056, 3.583, -15.92], [-3.69, 0.78, -16.582], [-9.131, 0.27, -17.032], [-6.419, 5.295, -16.058], [-11.698, 1.759, -16.278], [-2.62, 4.733, -14.639], [-0.667, 6.251, -16.218], [-5.132, 2.94, -14.444], [-11.186, 5.136, -14.6], [-2.311, 1.622, -14.083], [0.124, 3.382, -14.032], [-4.715, -0.018, -13.133], [-11.06, 1.711, -13.427], [-6.76, 1.543, -12.994], [-8.623, -0.265, -13.478], [0.019, 0.072, -13.091], [-2.289, 3.205, -11.536], [-4.516, 4.63, -11.144], [-6.769, 3.273, -11.084], [-0.04, 4.669, -11.12], [-11.156, 3.554, -11.24], [-8.88, 4.79, -11.164], [-2.255, 1.62, -9.173], [-11.248, 1.648, -9.12], [-6.701, 1.584, -8.904], [-4.457, 6.188, -8.933], [-0.01, -0.06, -8.901], [-8.985, -0.035, -8.924], [-9.022, 4.746, -6.732], [-11.252, 3.234, -6.787], [-4.463, 4.72, -6.71], [-6.752, 3.32, -6.71], [-0.0, 4.724, -6.729], [-2.235, 3.209, -6.82], [-9.002, 6.213, -4.5], [-11.252, 1.58, -4.5], [-4.501, 6.213, -4.5], [-6.751, 1.58, -4.5], [0.0, 6.213, -4.5], [-2.25, 1.58, -4.5], [-9.002, 4.744, -2.25], [-11.252, 3.273, -2.25], [-4.501, 4.744, -2.25], [-6.751, 3.273, -2.25], [0.0, 4.744, -2.25], [-2.25, 3.273, -2.25], [-9.002, 6.213, 0.0], [-11.252, 1.58, 0.0], [-4.501, 6.213, 0.0], [-6.751, 1.58, 0.0], [0.0, 6.213, 0.0], [-2.25, 1.58, 0.0], [-9.002, 4.744, 2.25], [-11.252, 3.273, 2.25], [-4.501, 4.744, 2.25], [-6.751, 3.273, 2.25], [0.0, 4.744, 2.25], [-2.25, 3.273, 2.25], [-9.002, 6.213, 4.5], [-11.252, 1.58, 4.5], [-4.501, 6.213, 4.5], [-6.751, 1.58, 4.5], [0.0, 6.213, 4.5], [-2.25, 1.58, 4.5], [-8.961, 4.744, 6.736], [-11.226, 3.321, 6.699], [-4.507, 4.769, 6.784], [-6.709, 3.233, 6.785], [-0.033, 4.691, 6.69], [-2.315, 3.226, 6.796], [-8.987, 0.004, 8.886], [-13.497, 6.246, 8.822], [-4.519, 6.171, 9.1], [-6.728, 1.65, 9.122], [-2.264, 1.553, 9.091], [-11.266, 1.639, 8.94], [-6.921, 3.479, 11.269], [-4.521, 4.564, 11.27], [-11.19, 3.4, 11.077], [-0.013, 4.646, 11.086], [-2.274, 3.162, 11.376], [-9.111, 4.919, 11.185], [-7.657, 2.095, 13.292], [-0.287, 0.25, 12.831], [-11.557, 1.622, 12.95], [-9.337, 0.106, 13.325], [-3.788, 5.172, 13.769], [0.011, 3.448, 13.714], [-8.68, 3.266, 15.434], [-2.49, 1.821, 14.118], [-5.38, 1.578, 14.273], [-6.214, 5.22, 15.779], [-1.002, 5.616, 15.698], [-11.66, 1.269, 15.588], [-8.964, 6.207, 16.474], [-11.653, 4.443, 16.311], [-3.61, 0.5, 16.618], [-3.875, 3.56, 16.437], [-0.877, 2.525, 16.607], [-10.161, 2.258, 18.155], [-7.537, 4.118, 18.366], [-6.428, 1.636, 17.033], [0.636, 3.478, 19.16], [0.582, 0.304, 18.304], [-2.098, 4.758, 18.58], [-2.106, 1.607, 19.235], [-4.855, 5.952, 19.163], [-6.484, 4.751, 21.244], [-4.946, 2.737, 19.295], [-7.784, 0.75, 19.442], [-10.288, 5.291, 19.192], [-8.98, 3.057, 21.047], [-11.53, 4.389, 21.948], [-11.517, 1.266, 20.946], [-0.692, 5.744, 21.084], [-0.682, 2.657, 21.894], [-3.314, 0.874, 21.96], [-5.139, 5.688, 23.748], [-3.483, 4.0, 21.519], [-6.354, 1.63, 21.94], [-9.019, 6.219, 22.102], [-7.728, 3.894, 23.845]]}}, {"contact_face": "(10-11)", "contact_strains_percent": [3.4, -1.3], "area_angstrom2": 113.9, "formula": "Cd37Mg67Se26Te20", "electron_barrier_eV": -0.34, "hole_barrier_eV": 1.44, "interface_energy_J_per_m2": -0.56, "k_mesh": [4, 2, 1], "largest_force_eV_per_angstrom": 0.112, "relaxation_settled": true, "thickest_mixed_layer_angstrom": 4.0, "contact_atoms": 67, "contact_atoms_over_3.6_angstrom_from_the_semiconductors": 35, "structure_from_the_learned_potential": {"lattice_angstrom": [[4.501, 6.324, 0.0], [-13.502, 6.324, 0.0], [-3.33, 0.742, 36.983]], "species": ["Mg", "Mg", "Mg", "Mg", "Mg", "Mg", "Mg", "Mg", "Mg", "Mg", "Mg", "Mg", "Mg", "Se", "Mg", "Mg", "Mg", "Mg", "Mg", "Mg", "Se", "Mg", "Mg", "Se", "Se", "Se", "Mg", "Se", "Mg", "Te", "Te", "Te", "Cd", "Cd", "Te", "Cd", "Cd", "Se", "Cd", "Se", "Cd", "Se", "Cd", "Se", "Cd", "Cd", "Te", "Cd", "Te", "Cd", "Te", "Cd", "Te", "Se", "Cd", "Se", "Cd", "Se", "Cd", "Se", "Cd", "Cd", "Te", "Cd", "Te", "Cd", "Te", "Cd", "Te", "Se", "Cd", "Se", "Cd", "Se", "Cd", "Se", "Cd", "Cd", "Te", "Cd", "Te", "Cd", "Te", "Cd", "Te", "Se", "Cd", "Se", "Cd", "Se", "Cd", "Se", "Cd", "Mg", "Cd", "Cd", "Te", "Te", "Te", "Cd", "Te", "Se", "Mg", "Mg", "Se", "Se", "Mg", "Mg", "Mg", "Cd", "Mg", "Cd", "Mg", "Se", "Mg", "Mg", "Mg", "Mg", "Mg", "Mg", "Mg", "Mg", "Mg", "Mg", "Mg", "Mg", "Mg", "Mg", "Mg", "Mg", "Mg", "Mg", "Mg", "Mg", "Mg", "Mg", "Mg", "Mg", "Mg", "Mg", "Mg", "Mg", "Mg", "Mg", "Mg", "Mg", "Mg", "Mg", "Mg", "Mg"], "cartesian_positions_angstrom": [[-8.976, 8.588, -16.02], [-8.478, 5.316, -15.862], [3.581, 5.47, -15.683], [-2.517, 5.254, -15.337], [-1.578, 2.234, -15.292], [-0.186, 7.694, -15.262], [-11.972, 7.898, -15.33], [-5.605, 4.416, -15.242], [-3.26, 8.487, -15.167], [-6.197, 7.492, -15.259], [0.55, 4.64, -15.208], [-6.957, 11.022, -15.242], [-9.881, 9.903, -13.424], [-7.806, 8.243, -13.29], [1.74, 6.577, -13.091], [-9.67, 6.36, -13.126], [-4.343, 6.42, -13.07], [-3.82, 3.218, -13.033], [-13.274, 6.282, -13.086], [-1.352, 6.656, -12.779], [-11.645, 8.177, -12.541], [-0.867, 2.853, -12.108], [-2.63, 9.562, -11.64], [-5.022, 4.725, -11.244], [-9.292, 4.646, -11.225], [0.295, 5.081, -11.209], [-6.946, 9.541, -11.173], [-9.063, 11.056, -10.968], [2.21, 3.5, -10.512], [-2.171, 1.945, -9.382], [-2.345, 7.928, -9.27], [-6.783, 7.822, -9.047], [-8.976, 6.077, -8.921], [-4.505, 6.11, -8.936], [-11.213, 7.833, -8.717], [0.098, 6.553, -8.876], [-0.158, 0.14, -8.697], [-9.008, 4.64, -6.716], [-6.772, 9.521, -6.777], [-4.51, 4.658, -6.741], [-6.764, 3.15, -6.83], [-9.008, 11.062, -6.726], [2.216, 3.378, -6.596], [0.003, 4.853, -6.816], [-2.208, 3.246, -6.804], [-9.002, 6.213, -4.5], [-6.751, 7.905, -4.5], [-4.501, 6.213, -4.5], [-2.25, 7.905, -4.5], [-9.002, 12.537, -4.5], [-11.252, 7.905, -4.5], [0.0, 6.213, -4.5], [-2.25, 1.58, -4.5], [-9.002, 4.744, -2.25], [-6.751, 9.598, -2.25], [-4.501, 4.744, -2.25], [-6.751, 3.273, -2.25], [-9.002, 11.068, -2.25], [2.25, 3.273, -2.25], [0.0, 4.744, -2.25], [-2.25, 3.273, -2.25], [-9.002, 6.213, 0.0], [-6.751, 7.905, 0.0], [-4.501, 6.213, 0.0], [-2.25, 7.905, 0.0], [-9.002, 12.537, 0.0], [-11.252, 7.905, 0.0], [0.0, 6.213, 0.0], [-2.25, 1.58, 0.0], [-9.002, 4.744, 2.25], [-6.751, 9.598, 2.25], [-4.501, 4.744, 2.25], [-6.751, 3.273, 2.25], [-9.002, 11.068, 2.25], [2.25, 3.273, 2.25], [0.0, 4.744, 2.25], [-2.25, 3.273, 2.25], [-9.002, 6.213, 4.5], [-6.751, 7.905, 4.5], [-4.501, 6.213, 4.5], [-2.25, 7.905, 4.5], [-9.002, 12.537, 4.5], [-11.252, 7.905, 4.5], [0.0, 6.213, 4.5], [-2.25, 1.58, 4.5], [-8.996, 4.734, 6.727], [-6.788, 9.687, 6.63], [-4.456, 4.65, 6.656], [-6.736, 3.23, 6.759], [-9.037, 11.114, 6.78], [2.211, 3.274, 6.764], [-0.013, 4.755, 6.86], [-2.182, 3.197, 6.787], [-4.45, 6.244, 8.624], [0.041, 0.071, 8.888], [-9.015, 6.32, 8.829], [-6.685, 7.869, 8.758], [-2.272, 7.916, 9.078], [-2.343, 1.542, 9.2], [-0.089, 5.836, 9.367], [-11.186, 8.094, 9.356], [-4.66, 4.781, 10.725], [-6.637, 9.496, 10.934], [-6.824, 3.449, 11.243], [-8.659, 11.145, 11.164], [-9.111, 4.801, 11.17], [-2.652, 3.35, 11.457], [-11.098, 6.434, 11.898], [-10.837, 9.653, 11.89], [-0.02, 4.507, 11.873], [2.021, 6.547, 11.891], [-1.014, 7.247, 12.114], [-4.067, 6.684, 12.346], [-6.686, 7.54, 12.628], [-0.774, 2.338, 13.782], [-7.879, 5.402, 13.834], [-9.054, 11.916, 13.908], [-8.483, 8.764, 14.133], [-2.456, 8.68, 14.19], [-1.791, 5.328, 14.148], [0.685, 7.964, 14.351], [1.41, 4.699, 14.427], [-11.351, 7.811, 14.531], [-4.821, 4.587, 14.644], [-6.265, 10.996, 14.844], [-5.462, 7.862, 14.89], [2.781, 6.863, 16.354], [-2.515, 3.571, 16.531], [-3.262, 6.694, 16.583], [-3.972, 9.915, 16.574], [-9.182, 6.759, 16.47], [-9.973, 10.028, 16.435], [-0.246, 5.992, 16.813], [-5.517, 2.708, 16.965], [-6.304, 5.85, 17.024], [-7.115, 9.028, 17.107], [-12.339, 5.934, 17.064], [0.492, 2.831, 16.837], [-3.378, 1.767, 18.972], [-4.155, 4.854, 19.039], [-4.917, 7.986, 19.071], [-10.112, 4.795, 18.888], [-10.779, 8.002, 18.792], [1.943, 5.003, 18.792], [-1.878, 7.221, 19.352], [-7.108, 3.964, 19.438], [-7.869, 7.056, 19.441], [-8.715, 10.242, 19.467], [-0.419, 0.967, 19.236], [-1.128, 4.152, 19.275]]}, "structure_relaxed_in_r2scan": {"lattice_angstrom": [[4.501, 6.324, 0.0], [-13.502, 6.324, 0.0], [-3.298, 0.744, 37.103]], "species": ["Mg", "Mg", "Mg", "Mg", "Mg", "Mg", "Mg", "Mg", "Mg", "Mg", "Mg", "Mg", "Mg", "Se", "Mg", "Mg", "Mg", "Mg", "Mg", "Mg", "Se", "Mg", "Mg", "Se", "Se", "Se", "Mg", "Se", "Mg", "Te", "Te", "Te", "Cd", "Cd", "Te", "Cd", "Cd", "Se", "Cd", "Se", "Cd", "Se", "Cd", "Se", "Cd", "Cd", "Te", "Cd", "Te", "Cd", "Te", "Cd", "Te", "Se", "Cd", "Se", "Cd", "Se", "Cd", "Se", "Cd", "Cd", "Te", "Cd", "Te", "Cd", "Te", "Cd", "Te", "Se", "Cd", "Se", "Cd", "Se", "Cd", "Se", "Cd", "Cd", "Te", "Cd", "Te", "Cd", "Te", "Cd", "Te", "Se", "Cd", "Se", "Cd", "Se", "Cd", "Se", "Cd", "Mg", "Cd", "Cd", "Te", "Te", "Te", "Cd", "Te", "Se", "Mg", "Mg", "Se", "Se", "Mg", "Mg", "Mg", "Cd", "Mg", "Cd", "Mg", "Se", "Mg", "Mg", "Mg", "Mg", "Mg", "Mg", "Mg", "Mg", "Mg", "Mg", "Mg", "Mg", "Mg", "Mg", "Mg", "Mg", "Mg", "Mg", "Mg", "Mg", "Mg", "Mg", "Mg", "Mg", "Mg", "Mg", "Mg", "Mg", "Mg", "Mg", "Mg", "Mg", "Mg", "Mg", "Mg", "Mg"], "cartesian_positions_angstrom": [[-9.014, 8.562, -15.992], [-8.474, 5.315, -15.855], [3.575, 5.46, -15.689], [-2.517, 5.205, -15.298], [-1.587, 2.204, -15.484], [-0.148, 7.698, -15.275], [-12.004, 7.909, -15.304], [-5.592, 4.428, -15.267], [-3.235, 8.467, -15.157], [-6.182, 7.503, -15.279], [0.552, 4.626, -15.263], [-6.975, 11.017, -15.254], [-9.794, 9.893, -13.416], [-7.7, 8.219, -13.242], [1.735, 6.637, -13.054], [-9.599, 6.354, -13.13], [-4.384, 6.411, -13.067], [-3.823, 3.256, -12.958], [-13.31, 6.337, -13.015], [-1.347, 6.619, -12.776], [-11.524, 8.138, -12.518], [-0.739, 3.074, -12.687], [-2.613, 9.517, -11.742], [-5.068, 4.756, -11.195], [-9.264, 4.64, -11.213], [0.291, 5.064, -11.195], [-6.916, 9.554, -11.155], [-9.05, 11.03, -10.938], [2.196, 3.493, -10.534], [-2.259, 1.897, -9.304], [-2.364, 7.932, -9.245], [-6.782, 7.814, -9.011], [-8.992, 6.075, -8.946], [-4.494, 6.091, -8.924], [-11.239, 7.821, -8.704], [0.057, 6.518, -8.849], [-0.203, 0.143, -8.727], [-9.016, 4.654, -6.696], [-6.779, 9.54, -6.798], [-4.529, 4.663, -6.691], [-6.774, 3.158, -6.86], [-9.016, 11.069, -6.708], [2.204, 3.382, -6.627], [-0.027, 4.824, -6.768], [-2.243, 3.218, -6.834], [-9.002, 6.213, -4.5], [-6.751, 7.905, -4.5], [-4.501, 6.213, -4.5], [-2.25, 7.905, -4.5], [-9.002, 12.537, -4.5], [-11.252, 7.905, -4.5], [0.0, 6.213, -4.5], [-2.25, 1.58, -4.5], [-9.002, 4.744, -2.25], [-6.751, 9.598, -2.25], [-4.501, 4.744, -2.25], [-6.751, 3.273, -2.25], [-9.002, 11.068, -2.25], [2.25, 3.273, -2.25], [0.0, 4.744, -2.25], [-2.25, 3.273, -2.25], [-9.002, 6.213, 0.0], [-6.751, 7.905, 0.0], [-4.501, 6.213, 0.0], [-2.25, 7.905, 0.0], [-9.002, 12.537, 0.0], [-11.252, 7.905, 0.0], [0.0, 6.213, 0.0], [-2.25, 1.58, 0.0], [-9.002, 4.744, 2.25], [-6.751, 9.598, 2.25], [-4.501, 4.744, 2.25], [-6.751, 3.273, 2.25], [-9.002, 11.068, 2.25], [2.25, 3.273, 2.25], [0.0, 4.744, 2.25], [-2.25, 3.273, 2.25], [-9.002, 6.213, 4.5], [-6.751, 7.905, 4.5], [-4.501, 6.213, 4.5], [-2.25, 7.905, 4.5], [-9.002, 12.537, 4.5], [-11.252, 7.905, 4.5], [0.0, 6.213, 4.5], [-2.25, 1.58, 4.5], [-9.003, 4.728, 6.69], [-6.798, 9.696, 6.656], [-4.45, 4.648, 6.622], [-6.735, 3.239, 6.786], [-9.04, 11.12, 6.746], [2.201, 3.285, 6.789], [-0.017, 4.773, 6.821], [-2.172, 3.201, 6.816], [-4.436, 6.244, 8.597], [0.034, 0.069, 8.893], [-9.041, 6.295, 8.834], [-6.7, 7.843, 8.729], [-2.267, 7.926, 9.066], [-2.353, 1.535, 9.17], [-0.074, 5.848, 9.377], [-11.202, 8.096, 9.269], [-4.656, 4.783, 10.661], [-6.658, 9.478, 10.917], [-6.814, 3.477, 11.276], [-8.691, 11.103, 11.082], [-9.134, 4.774, 11.1], [-2.779, 3.275, 11.56], [-11.091, 6.369, 11.966], [-10.864, 9.577, 11.883], [-0.087, 4.448, 11.856], [2.01, 6.545, 11.928], [-0.992, 7.271, 12.116], [-4.035, 6.643, 12.324], [-6.708, 7.512, 12.585], [-0.784, 2.315, 13.796], [-7.862, 5.401, 13.864], [-9.058, 11.878, 13.873], [-8.481, 8.753, 14.102], [-2.463, 8.681, 14.202], [-1.814, 5.358, 14.148], [0.667, 7.975, 14.386], [1.392, 4.7, 14.42], [-11.362, 7.81, 14.518], [-4.83, 4.606, 14.624], [-6.278, 10.999, 14.788], [-5.453, 7.863, 14.829], [2.783, 6.858, 16.372], [-2.514, 3.603, 16.53], [-3.277, 6.724, 16.582], [-4.0, 9.939, 16.572], [-9.216, 6.77, 16.491], [-9.978, 10.026, 16.45], [-0.247, 6.001, 16.843], [-5.52, 2.724, 16.988], [-6.311, 5.878, 17.028], [-7.081, 9.039, 17.116], [-12.305, 5.952, 17.065], [0.494, 2.817, 16.86], [-3.345, 1.752, 18.992], [-4.142, 4.88, 19.082], [-4.91, 8.004, 19.161], [-10.088, 4.822, 18.964], [-10.773, 8.013, 18.881], [1.947, 4.979, 18.868], [-1.85, 7.21, 19.4], [-7.093, 3.984, 19.493], [-7.851, 7.064, 19.515], [-8.651, 10.24, 19.541], [-0.39, 0.944, 19.304], [-1.126, 4.127, 19.34]]}}], "notes_on_the_results": {"notes": ["in cells 1 and 2 the two interfaces together are rich in the semiconductor's anions, as the search could choose among a face's endings and add atoms; a real contact with fewer to draw on could have another barrier", "at electron barriers under 0.14 eV the Fermi level is inside r²SCAN's own conduction band, whose electrons may hold the barrier up", "in all of its cells the two crystals have mixed, so the interface isn't abrupt: the barrier there is that of the mixed layer found, and not of the contact's own crystal and face, and the interface energy includes the heat of that reaction, as far as this thin cell and short search let it go", "the search could add or remove atoms at the chemical potentials given, as if from a reservoir, and the interface energy includes what that gained; had the two crystals been their only source, with pure elements left over or the alloy's proportions shifted, the same cells would give −0.37 J/m², or less if those elements reacted in turn", "in cell 1 the thin contact has sheared, changed its structure or lost its order, as most atoms in its middle have left its crystal's sites, and the interface energy includes what that gained"]}, "run_times": ["structure search with the learned potential PET-MAD, 2 runs (124 to 150 atoms): 734 to 896 s each on 16 vCPUs (AMD EPYC).", "r²SCAN relaxation in our DFT code, 2 runs (124 to 150 atoms): 236 to 248 s each on 16 vCPUs (AMD EPYC).", "r²SCAN single point in our DFT code (124 atoms): 541 s on 16 vCPUs (AMD EPYC).", "r²SCAN single point in our DFT code (150 atoms): 239 s on 16 vCPUs (AMD EPYC)."]}